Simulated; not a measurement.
{"formula": "Sr2CaCu2O4Cl2", "space_group": "I4/mmm", "property": "magnetic ground state among collinear orders", "method": {"name": "r²SCAN", "program": "dft", "known_error": "On insulators without a U in our tests, it told rightly whether a magnet has a net moment or is an antiferromagnet in 124 of 135, missed measured ordered moments by 0.4 μB on average, and gave an order to 9 of 22 that really have none. Its competing phases and elements may have used any of our builds. Put on one zero, their energies agreed within 0.13 meV per atom in nine of ten, but about one magnetic run in fifty ended in another state."}, "notes": ["The moments are spins alone, and a site's is that within a sphere whose radius is about 0.4 of its atom's shortest bond."], "caution": "Some of these results are doubtful; see the notes after them.", "values": {"magnetic_order": "antiferromagnetic", "kind_of_order_is_decided_in_this_method": true, "net_moment_μB_per_formula_unit": 0.0, "site_moments_μB": {"Cu": [0.48, -0.48]}, "list_of_orders": [{"order": "the ground state's order (spins opposed in all of the Cu–Cu pairs at 2.98 Å and all at 3.90 Å)", "energy_meV_per_magnetic_atom": -51}, {"order": "spins opposed in none of the Cu–Cu pairs at 2.98 Å and all at 3.90 Å", "energy_meV_per_magnetic_atom": -46}, {"order": "no moments", "energy_meV_per_magnetic_atom": 0}]}, "structure": {"cell": {"a": 3.9, "c": 22.29}, "sites": [["Sr", "4e", 0, 0, 0.1466], ["Ca", "2a", 0, 0, 0], ["Cu", "4e", 0, 0, 0.4329], ["O", "8g", 0, 0.5, 0.0703], ["Cl", "4e", 0, 0, 0.2994]], "relaxed_in": "r²SCAN", "starting_structure": "a calculated one from the Open Quantum Materials Database"}, "ground_state": {"method": "r²SCAN", "program": "dft", "energy_above_hull_meV_per_atom": 4}, "notes_on_the_results": {"notes": ["By their coarse meshes of k-points, the list's energies can be several meV off.", "Spins are opposed in all of the Cu–Cu pairs at 2.99 Å and in all at 3.90 Å. The pairs that O bridges at over 140° are Cu–O–Cu at 3.90 Å (176°), all opposed.", "This is the lowest state found from 11 collinear starts. The list's distances and energies, per Cu, are from rougher runs with fewer k-points, on the structure relaxed from parallel spins. With the two compared states relaxed and with the full k-points, this state lies 57 meV per Cu below the state without moments. In the list, the state at 0 is a metal.", "Without a U, the gap in r²SCAN of a compound with moments on an open d shell can be several times too narrow."]}}